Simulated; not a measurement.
{"formula": "C8H6CuN8", "space_group": "C2/c", "property": "refractive index and optical absorption", "method": {"name": "r²SCAN+rVV10 by independent particles, moved to HSE06's gap, without excitons, local fields, phonons or spin–orbit coupling", "program": "dft", "known_error": "We have no test on magnets, and in our tests on 54 other crystals with direct gaps over 1.2 eV, it missed the refractive index measured below the gap by 3% on average."}, "notes": ["In a magnet one shift for all transitions is crude, and those within an ion's own shell, which colour many such crystals, are missing. Local fields would lower the index and the absorption most for light polarised perpendicular to its chains.", "The onsets share the error of HSE06's gap. In our tests on 44 magnetic insulators of 3d metals, HSE06 missed the measured gap, mostly an edge of absorption, by 0.7 eV on average, and was usually too wide.", "Coordinates of k are in the reciprocal axes of the conventional cell.", "The remaining notes are on the crystal's structure and ground state.", "Without a U, the gap in r²SCAN+rVV10 of a compound with moments on an open d shell can be several times too narrow.", "r²SCAN+rVV10 can choose the wrong magnetic order, or give one to a crystal that really has none."], "caution": "The crystal's structure or ground state is in some doubt; see the notes after the results.", "values": {"refractive_index_at_long_wavelengths": 1.69, "electronic_permittivity": 2.86, "refractive_index_at_589_nm": 1.72, "refractive_index_at_589_nm_by_polarisation": {"at 46° from a": 1.66, "along b": 1.68, "at 42° from c": 1.81}, "birefringence_at_long_wavelengths": 0.143, "birefringence_at_589_nm": 0.151, "abbe_number": 31, "onset_of_direct_absorption_at_1_per_μm_eV": 3.74, "onset_above_band_gap_eV": 0.02, "onset_of_direct_absorption_at_10_per_μm_eV": 3.86, "direct_absorption_at_589_nm_per_μm": 0, "efficiency_of_an_ideal_solar_cell_0.5_μm_thick_by_direct_absorption_percent": 0.4}, "structure": {"cell": {"a": 12.884, "b": 7.354, "c": 11.743, "beta": 86.58}, "sites": [["Cu", "4a", 0, 0, 0], ["C", "8f", 0.138, 0.2672, 0.3524], ["C", "8f", 0.1615, 0.4603, 0.1876], ["C", "8f", 0.1959, 0.3984, 0.2916], ["C", "8f", 0.2127, 0.0357, 0.6645], ["N", "8f", 0.0534, 0.2255, 0.9191], ["N", "8f", 0.091, 0.1543, 0.401], ["N", "8f", 0.131, 0.5101, 0.1017], ["N", "8f", 0.1363, -0.018, 0.6289], ["H", "8f", 0.0071, 0.3116, 0.5936], ["H", "8f", 0.1035, 0.2936, -0.0322], ["H", "8f", 0.0903, 0.195, 0.8426]], "relaxed_in": "r²SCAN+rVV10", "starting_structure": "a calculated one from the Materials Cloud three-dimensional crystals database, as copied in the data set Massive Atomic Diversity"}, "ground_state": {"method": "r²SCAN+rVV10", "program": "dft", "energy_above_hull_meV_per_atom": 328, "magnetic_order": "ferromagnetic", "kind_of_order_is_decided_in_this_method": false}, "notes_on_the_results": {"notes": ["Every transition is moved up by 1.83 eV, which makes the least direct gap 3.72 eV, as in HSE06. That is also its band gap, to within 0.02 eV.", "The transition across r²SCAN+rVV10's least direct gap, at the zone-boundary point k = (0.5, 0.5, 0.5), is weak: its Kane energy 2|p|²/m is 0.01 eV, as a mean over polarisations. That is summed over the 2 transitions within about 0.03 eV of the lowest. The first transition at that point whose mean Kane energy is 1 eV or more lies 2.70 eV higher.", "Some polarisation reaches 1 per μm at 3.72 eV, and at 3.81 eV all of them do, a spread of 0.09 eV. The first polarisation lies along b and the last at 41° from c, 90° apart.", "Up to 11 eV, the mean ε₂, smoothed by 0.1 eV, has peaks of 0.54 at 3.9 eV, 1.3 at 6.4 eV, 9.3 at 7.3 eV and 4.6 at 9.4 eV.", "The remaining notes are on the crystal's structure and ground state.", "The crystal's relaxation moved far from the starting structure.", "The magnetic order is undecided, since the lowest states are too close to rank with confidence."]}, "run_times": {"this_property": ["HSE06 single point with band energies (46 atoms, 18 k-points, bands at 5 k-points, spin-polarised): 79 s on 16 vCPUs (AMD EPYC).", "r²SCAN+rVV10 single point with independent-particle optics (46 atoms, 75 k-points, 223 bands, k·p interpolation between the k-points, spin-polarised): 97 s on 16 vCPUs (AMD EPYC).", "r²SCAN+rVV10 single point with independent-particle optics (46 atoms, 75 k-points, 1 k-point for the optics, 63 empty bands, spin-polarised): 84 s on 16 vCPUs (AMD EPYC).", "Together these used 69 vCPU-minutes."]}}